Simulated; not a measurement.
{"formula": "WN", "space_group": "P-6m2", "property": "dilute substitutional solute", "of": {"solute": "Cr"}, "method": {"name": "r²SCAN supercell, relaxed in a fixed cell and corrected for its strain", "program": "dft", "known_error": "In pure non-magnetic metals, plain r²SCAN missed 22 measured heats of solution by 0.13 eV on average and up to 0.5, 32 changes of volume by 0.6 Å³ and up to 3.8, with transition metals' the worst, and 18 bindings with a vacancy by 0.07 eV and up to 0.2, and all three heats at saturation were 0.3 to 0.7 eV too high; no compound was checked."}, "notes": ["One atom of Cr took the place of one of W or N in a supercell of 64 atoms that repeats every 9.5 Å, and the atoms were relaxed in the fixed cell. Each of two unlike sites was calculated.", "No site between the atoms was calculated. Each relaxation kept its starting symmetry, so a lower form with less would have been missed. Zero-point motion and the entropy of vibrations are left out.", "The values leave out spin–orbit coupling.", "The remaining notes are on the crystal's structure and ground state.", "A real form can lie above another if it is made at high pressure or temperature. DFT can also misrank two forms, as r²SCAN puts rutile above anatase, and hcp Co above bcc."], "values": {"replaces": "W", "heat_of_solution_from_its_element_eV": -1.79, "chemical_potential_of_the_replaced_atom_for_that_heat_from_its_element_eV": 0.0, "heat_of_solution_at_saturation_eV": -1.0, "change_of_volume_Å3_per_solute_atom": -1.6, "solute_moment_μB": 2.8}, "structure": {"cell": {"a": 2.852, "c": 2.891}, "sites": [["W", "1a", 0, 0, 0], ["N", "1d", "1/3", "2/3", 0.5]], "relaxed_in": "r²SCAN", "starting_structure": "a calculated one from the Materials Project"}, "ground_state": {"method": "r²SCAN", "program": "dft", "energy_above_hull_meV_per_atom": 326, "magnetic_order": "none"}, "notes_on_the_results": {"notes": ["Its heat of solution on W is −1.79 eV, counted from antiferromagnetic bcc Cr (space group Im-3m), so dissolving it gives off heat. By these energies the host can't form from its gas at 1000 K and 1 bar, so that is in the growth that needs the least of it, with a chemical potential, counted from the element at 0 K, of 0.00 eV for W, in equilibrium with elemental W. It would be 3.44 eV on N. At saturation the heat on W is −1.00 eV, with chemical potentials, counted from the elements at 0 K, of −0.79 eV for Cr and 0.00 eV for W, in equilibrium with elemental W and solid CrN from the Materials Project. With little or no cost even then, it may dissolve far beyond the dilute limit, or form a compound that isn't listed. The host lies 313 meV per atom above its competing phases, which set the chemical potentials. Its own atoms' are on average that much higher, and one element's may be several times that, which would shift the heats. r²SCAN puts the magnetic metal Cr too low in energy beside many of its compounds, so a heat that is counted from it may be some tenths of an eV too high, above all where the solute loses its moment.", "Relaxing moves the nearest atoms: 6 N by 0.05 Å outwards on average. By the cell's stress and the host's bulk modulus, each atom of Cr would shrink the crystal by 1.6 Å³, or 16% of a mean atom's volume. The Cr has a moment of 2.79 μB. A real solute's may fluctuate or be screened, which this calculation can't show, and its size and heat depend on it.", "The remaining notes are on the crystal's structure and ground state.", "The crystal lies 326 meV per atom above another structure of this formula, one from OQMD in space group Pm-3m."]}, "run_times": {"this_property": ["Choice of a supercell: 3 s on 16 vCPUs (AMD EPYC).", "r²SCAN single point, 3 runs (2 atoms, 6,912 k-points): 20 to 26 s each on 4 vCPUs (AMD EPYC), summing to 67 s.", "r²SCAN single point, 4 runs (64 atoms): from 47 s (3×3×3 k-mesh, spin-polarised) to 4.6 min (6×6×6 k-mesh, spin-polarised) on 16 vCPUs (AMD EPYC), summing to 8.3 min.", "r²SCAN relaxation in a fixed cell, 5 runs (64 atoms, 3×3×3 k-mesh): from 35 s (4 steps) to 2.0 min (spin-polarised, 8 steps) on 16 vCPUs (AMD EPYC), summing to 5.7 min.", "Together these used 3.8 vCPU-hours.", "Its runs, timed or not, include those on the perfect crystal, but not any shared ones behind its elements' energies and its competing phases."]}}